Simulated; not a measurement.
{"formula": "BPS4", "space_group": "P222", "property": "refractive index and optical absorption", "method": {"name": "r²SCAN+rVV10 by independent particles, moved to HSE06's gap, without excitons, local fields, phonons or spin–orbit coupling", "program": "dft", "known_error": "In our tests on 54 crystals with direct gaps over 1.2 eV, it missed the refractive index measured below the gap by 3% on average, while Abbe numbers were about a quarter too high, and absorption near the edge was often only half the measured."}, "notes": ["Local fields would lower the index and the absorption most for light polarised perpendicular to its chains.", "The onsets share the error of HSE06's gap. In our tests on 150 semiconductors to which it gave 1 to 4 eV, HSE06 missed the measured gap by 0.3 eV on average, and was up to about 1 eV too narrow in ionic ones.", "Coordinates of k are in the reciprocal axes of the conventional cell.", "The remaining notes are on the crystal's structure and ground state.", "The gap in r²SCAN+rVV10 is typically 20 to 30% too narrow, by our tests."], "caution": "The crystal's structure or ground state is in some doubt; see the notes after the results.", "structure": {"cell": {"a": 5.27, "b": 5.265, "c": 9.187}, "sites": [["B", "1a", 0, 0, 0], ["B", "1g", 0, 0.5, 0.5], ["P", "1b", 0.5, 0, 0], ["P", "1d", 0, 0, 0.5], ["S", "4u", 0.2042, 0.2667, 0.3871], ["S", "4u", 0.2351, 0.2033, 0.8863]], "relaxed_in": "r²SCAN+rVV10", "starting_structure": "a calculated one from the Open Quantum Materials Database"}, "values": {"refractive_index_at_long_wavelengths": 2.2, "electronic_permittivity": 4.85, "refractive_index_at_589_nm": 2.28, "refractive_index_at_589_nm_by_polarisation": {"along a": 2.33, "along b": 2.32, "along c": 2.19}, "birefringence_at_long_wavelengths": 0.135, "birefringence_at_589_nm": 0.141, "abbe_number": 21, "onset_of_direct_absorption_at_1_per_μm_eV": 3.61, "onset_above_band_gap_eV": 0.2, "onset_of_direct_absorption_at_10_per_μm_eV": 4.22, "direct_absorption_at_589_nm_per_μm": 0, "efficiency_of_an_ideal_solar_cell_0.5_μm_thick_by_direct_absorption_percent": 0.8}, "ground_state": {"method": "r²SCAN+rVV10", "program": "dft", "energy_above_hull_meV_per_atom": 12, "magnetic_order": "none"}, "notes_on_the_results": {"notes": ["Every transition is moved up by 0.84 eV, which makes the least direct gap 3.56 eV, as in HSE06. The band gap in HSE06 is 3.41 eV, and without phonons nothing is absorbed between the two.", "The transition across r²SCAN+rVV10's least direct gap, at the zone-boundary point k = (0, 0.5, 0), is weak: its Kane energy 2|p|²/m is 0.08 eV, as a mean over polarisations (0.24 along a, 0.00 along b and 0.00 along c). The first transition at that point whose mean Kane energy is 1 eV or more lies 2.12 eV higher.", "Some polarisation reaches 1 per μm at 3.59 eV, and at 3.81 eV all of them do, a spread of 0.22 eV. By axis, it is first reached at 3.59 eV along a, 3.81 eV along b and 3.60 eV along c.", "Up to 11 eV, the mean ε₂, smoothed, has peaks of 8.0 at 5.9 eV, 7.4 at 7.9 eV, 7.8 at 9.2 eV and 9.5 at 10.4 eV.", "The remaining notes are on the crystal's structure and ground state.", "The crystal lies 12 meV per atom above another structure of this formula, one from our own calculations in space group P2_1/c, whose strongest bonds, judged by their lengths, form layers."]}, "run_times": {"this_property": ["HSE06 single point with band energies (12 atoms, 54 k-points, bands at 7 k-points): 17 s on 16 vCPUs (AMD EPYC).", "r²SCAN+rVV10 single point with independent-particle optics, 2 runs (12 atoms, 64 k-points): 21 s (1 k-point for the optics, 23 empty bands) and 2.3 min (49 empty bands) on 4 vCPUs (AMD EPYC).", "Together these used 15 vCPU-minutes."]}}